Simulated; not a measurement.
{"formula": "LaPdAu2", "space_group": "Pmmn", "property": "optical response and colour of a metal", "method": {"name": "r²SCAN", "program": "dft", "known_error": "In our tests on 21 metals, its reflectance near 633 nm missed the measured one by 4 percentage points in the median, but by 19 to 28 in copper, TiN and AuAl₂, and in an earlier test by 38 in VN."}, "notes": ["The spectrum is that of independent particles, without local fields or spin–orbit coupling. The free electrons' damping isn't calculated, but taken as 0.1 eV. The transitions between bands are smeared by 0.1 eV, and their lifetimes, which would smooth peaks and dips, are left out.", "A reflectance is a flat surface's at normal incidence, and the colour is that of its mirror reflection in daylight. They and ε are means over polarisations. The film is free-standing and has that mean ε, and the sunlight is AM1.5G. The sphere is far smaller than the wavelength, and a value for a range is a mean over photon energy.", "r²SCAN puts the filled d bands of Au too high, so any transitions from them begin too low, in a true metal by some tenths of an eV. r²SCAN misplaces the f levels of La, so the transitions from or to them are unreliable.", "The lowest plasmon is taken as the first energy at which ε₁ rises through zero with an ε₂ under 2, or under 5 if that zero is sharp. The strongest peak of energy loss can lie far higher. Over 8 eV ε₁ often grazes zero, so the plasmon can be many eV wide, and another zero could have counted. Its energy hasn't been tested against measurement."], "caution": "The crystal's structure or ground state is in some doubt; see the notes after the results.", "structure": {"origin_choice": 2, "cell": {"a": 5.229, "b": 5.663, "c": 5.642}, "sites": [["La", "2a", 0.25, 0.25, 0.1522], ["Pd", "2b", 0.25, 0.75, 0.2082], ["Au", "4e", 0.25, 0.5006, 0.6625]], "relaxed_in": "r²SCAN", "starting_structure": "a calculated one from the Alexandria database"}, "values": {"unscreened_plasma_energy_of_free_electrons_eV": 4.22, "least_unscreened_plasma_energy_over_polarisations_eV": 3.6, "polarisation_of_plasmon_and_onset": "along b", "lowest_plasmon_eV": 11.7, "interband_onset_eV": null, "reflectance_percent": {"450 nm": 40, "550 nm": 43, "633 nm": 48, "650 nm": 50}, "permittivity_at_633_nm": {"ε1": -1.2, "ε2": 12}, "interband_ε2": {"0.5 eV": 25, "0.75 eV": 28, "1 eV": 32, "1.25 eV": 27, "1.5 eV": 22, "2 eV": 12, "3 eV": 11, "5 eV": 8.6}, "plasmonic_quality_−ε1/ε2_at_633_nm": 0.1, "colour_CIELAB": {"L*": 71, "a*": 2, "b*": 3, "C*": 4}, "sunlight_absorbed_by_an_opaque_piece_percent": 47, "daylight_through_a_10_nm_film_percent": 35, "width_of_hyperbolic_range_eV": 0.0, "absorption_of_a_small_sphere_in_water_um2_per_um3": {"400 to 700 nm": 18, "700 to 1350 nm": 6.0}, "mean_interband_ε2_from_800_to_2500_nm": 27}, "ground_state": {"method": "r²SCAN", "program": "dft", "energy_above_hull_meV_per_atom": 69, "magnetic_order": "none"}, "notes_on_the_results": {"notes": ["The free electrons' plasma energy is 4.22 eV (4.3 along a, 4.7 along b and 3.6 along c). The plasmon is given for light polarised along b, where the crystal conducts best. That polarisation's ε₁ first rises through zero at 0.73 eV, but with an ε₂ of 31 that is too damped to count as a plasmon. The lowest zero that is sharp, or has little loss, is the plasmon at 11.70 eV.", "Up to 8 eV, the mean ε₂ of the transitions between bands has a local peak of 33 at 0.9 eV. For light polarised along b, the ε₂ of the transitions between bands is already over 1 at 0.3 eV, the lowest energy that is looked at, so no onset is given. A clear window, in which it stays under 1 just above the plasmon, is looked for only where the plasmon lies under 5 eV.", "At 633 nm, by axis, ε is −2.2 + 7.9i along a, −1.8 + 16i along b and 0.49 + 13i along c. Depending on the polarisation, it reflects 45% along a, 53% along b and 45% along c, a contrast of 7 points by the unrounded values.", "The absorption of a small sphere of it in water has no strong, clear peak between 0.5 and 5 eV, but rises to 53 μm² per μm³ by 5 eV. The sphere's plasmon needs ε₁ near −3.5 and a small ε₂.", "From 3.76 eV to 5.71 eV, ε₁ is negative for one polarisation and positive for another, and that is the widest of several such stretches. But to count as hyperbolic it has to be larger in size than ε₂ in both, and no such range is 0.05 eV wide. Within that stretch it comes nearest at 4.60 eV, where ε is −0.88 + 10i along a, −1.7 + 8.9i along b and 1.4 + 9.2i along c.", "The remaining notes are on the crystal's structure and ground state.", "The crystal lies 69 meV per atom above another structure of this formula, one from Alexandria in space group Cmcm."]}, "run_times": {"this_property": ["r²SCAN single point with independent-particle optics (8 atoms, 360 k-points, 180-point k-mesh for the optics, 150 bands, k·p interpolation between the k-points): 3.3 min on 4 vCPUs (Intel Xeon)."]}}